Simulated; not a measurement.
{"formula": "CuSbF5", "space_group": "C2/c", "property": "magnetic ordering temperature, exchange couplings and magnons", "method": {"name": "r²SCAN+U+rVV10 (U = 3 eV on Cu) fit to collinear orders' energies, with a classical Monte Carlo", "program": "The DFT code and UppASD 6.0.2", "known_error": "Our tests had too few crystals with such spins to give its error."}, "notes": ["These values belong to the calculated collinear order, which may well not be the real one, and another order would have others.", "The couplings are from the energies of collinear orders, with the relaxed crystal held. 16 runs were made, in cells of up to 28 atoms. The k-meshes have 24 to 48 points.", "The Curie–Weiss temperature is much rougher than an ordering temperature, and can have the wrong sign where couplings compete.", "With the same couplings, quantum spins S would have mean-field and Curie–Weiss temperatures (S + 1)/S times as large as these classical ones.", "With a U the couplings and magnons may still be too strong. Classical spins order too low, which can hide that in the temperature.", "The values leave out spin–orbit coupling.", "The remaining notes are on the crystal's structure and ground state.", "In our tests on five chlorides and bromides, the gap in r²SCAN with a U was up to 1.5 eV too narrow. We have tested no fluoride, whose gap may be several eV too narrow.", "r²SCAN+U+rVV10 can choose the wrong magnetic order, or give one to a crystal that really has none."], "caution": "Some of these results are doubtful; see the notes after them.", "values": {"neel_temperature_K": null}, "structure": {"cell": {"a": 7.798, "b": 7.069, "c": 7.483, "beta": 107.49}, "sites": [["Cu", "4a", 0, 0, 0], ["Sb", "4e", 0, 0.4894, 0.25], ["F", "4e", 0, 0.0527, 0.25], ["F", "8f", -0.068, 0.3163, 0.9039], ["F", "8f", 0.2481, -0.0648, 0.5677]], "relaxed_in": "r²SCAN+U+rVV10 (U = 3 eV on Cu)", "starting_structure": "a calculated one from the Alexandria database"}, "ground_state": {"method": "r²SCAN+U+rVV10", "program": "dft", "energy_above_hull_meV_per_atom": 46, "magnetic_order": "antiferromagnetic"}, "notes_on_the_results": {"notes": ["Without a U, this fit gave KCuF₃ five times its measured temperature, so with spins on Cu none of the figures below is given as a value.", "They are fitted to E = −Σ J e·e over pairs of unit vectors, so a positive J favours parallel spins. There are 7 couplings, out to 7.6 Å, which take in those of longer bonds. Of the couplings, 3 are too small to tell from none, and taken as none. The fit has no separate term for one bond within that reach, at 7.10 Å, so its coupling is either missing or taken in by others. The fit misses the energies by 0.01 meV per spin, where those energies span 31 meV per spin. The spins are Cu 1.0 μB, by the orders' net moments.", "The chief couplings in meV, each with the first atom's number of such neighbours and how their spins lie: Cu–Cu −15.4 (2 at 3.74 Å, opposed), −0.04 (2 at 5.26 Å, parallel), −0.01 (2 at 7.48 Å, parallel), −0.07 (2 at 7.57 Å, opposed).", "All of one atom's couplings add up to: Cu +30.8 meV. In such a sum each counts as positive where it favours this order. In the model, parallel spins lie 31 meV per spin above this order, with the structure held.", "Cooled in UppASD, the model ends in another collinear order, 0.09 meV per spin below this order. That gain is 0.6% of the cooled state's energy. In that state the Cu–Cu pairs at 5.26 Å that are parallel in this order have a mean cosine of −1.00.", "In a classical Monte Carlo (UppASD) the cooled state orders at 14 K, against 120 K in mean field. That state isn't the collinear order that was calculated. Its couplings of over a twentieth of the strongest join the spins only into chains. The Monte Carlo's figure then rests on what little holds the order together, and on the shape of the sample that was simulated, so it isn't given as a value. Whether and where the real crystal orders would also depend on quantum fluctuations and on the anisotropy, which is left out. The Curie–Weiss temperature is −120 K for these classical spins.", "The remaining notes are on the crystal's structure and ground state.", "The crystal's relaxation moved far from the starting structure."]}, "run_times": {"this_property": ["r²SCAN+U+rVV10 single point, 15 runs (spin-polarised): from 10 s (14 atoms, 48 k-points) to 25 s (28 atoms, 30 k-points) on 16 vCPUs (AMD EPYC), summing to 3.7 min.", "r²SCAN+U+rVV10 single point (14 atoms, 48 k-points, spin-polarised): 20 s on 4 vCPUs (AMD EPYC).", "UppASD, classical Heisenberg Monte Carlo temperature scan with the model's ground state (2 spins and 8 couplings per cell, supercells of some thousands of spins): 38 s on 16 vCPUs (AMD EPYC).", "Together these used 71 vCPU-minutes."]}}